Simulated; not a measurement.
{"formula": "Hf3Cu4Si4", "space_group": "Immm", "property": "electric field gradients and quadrupole couplings", "method": {"name": "r²SCAN", "program": "dft", "known_error": "In our tests on 74 crystals, 83 quadrupole couplings of various elements lay typically 10% from the measured ones, and within 25% four times in five, though small ones can be far off."}, "notes": ["The gradients are for atoms at rest. Vzz is the tensor's principal value of largest size. A coupling is the size of eQVzz/h, for the isotope's tabulated quadrupole moment Q (Stone, IAEA, INDC(NDS)-0833, 2021). A site's number counts its element's sites in the structure's order.", "Spin–orbit coupling is left out, which can move the gradients at and beside Hf. In our tests it moved some heavy elements' by next to nothing, and Bi's in Bi₂Se₃ by over half."], "caution": "Some of these results are doubtful; see the notes after them.", "values": {"sites": {"Hf1": {"Vzz_1e21_V_per_m2": 6.24, "asymmetry": 0.81, "isotope": "177Hf", "quadrupole_coupling_size_MHz": 508, "highest_NQR_line_MHz": 101}, "Hf2": {"Vzz_1e21_V_per_m2": 5.53, "asymmetry": 0.59, "isotope": "177Hf", "quadrupole_coupling_size_MHz": 451, "highest_NQR_line_MHz": 93.0}, "Cu": {"Vzz_1e21_V_per_m2": -1.91, "asymmetry": 0.63, "Vzz_axis": "towards a neighbouring Cu", "isotope": "63Cu", "quadrupole_coupling_size_MHz": 10.2, "highest_NQR_line_MHz": 5.42}, "Si1": {"Vzz_1e21_V_per_m2": 1.48, "asymmetry": 0.19}, "Si2": {"Vzz_1e21_V_per_m2": 3.01, "asymmetry": 0.09}}}, "structure": {"cell": {"a": 3.896, "b": 6.33, "c": 12.944}, "sites": [["Hf", "2a", 0, 0, 0], ["Hf", "4j", 0.5, 0, 0.3758], ["Cu", "8l", 0, 0.3069, 0.3297], ["Si", "4h", 0, 0.1919, 0.5], ["Si", "4i", 0, 0, 0.2155]], "relaxed_in": "r²SCAN", "starting_structure": "a calculated one from the Materials Project"}, "ground_state": {"method": "r²SCAN", "program": "dft", "energy_above_hull_meV_per_atom": 2, "magnetic_order": "none"}, "notes_on_the_results": {"notes": ["By Löwdin's projections, Cu's d orbitals hold 9.67 electrons, and dxy + dx²−y² − (dxz + dyz)/2 − dz² is +0.01, with z along the axis of Vzz. These counts move charge from anions to cations, so they compare only between sites with like neighbours, and to about 0.03 electron. A positive imbalance makes Vzz more positive, but uneven p orbitals, which aren't counted, often outweigh it.", "At Hf1, Hf2, Si1 and Si2, a coarser mesh of k-points may change the gradient by up to a quarter, or by 0.04 × 10²¹ V/m² where it is small.", "Where the asymmetry is near 1, Vzz's sign and axis say little."]}, "run_times": {"this_property": ["r²SCAN single point with electric field gradients, 2 runs (11 atoms): 12 s (648 k-points) and 19 s (1,280 k-points) on 16 vCPUs (AMD EPYC).", "r²SCAN single point (11 atoms, 648 k-points): 15 s on 16 vCPUs (AMD EPYC).", "Together these used 12 vCPU-minutes."]}}